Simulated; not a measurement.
{"formula": "NaGaO2", "space_group": "Pbca", "property": "orbital make-up of the electronic states", "method": {"name": "r²SCAN, with Löwdin's projections of the states", "program": "our DFT code", "known_error": "In our tests on 61 crystals, our DFT code and VASP agreed within 0.05 eV on a centre and 1 point on a share nine times in ten, but another choice of orbitals often changes a share by 10 to 60% of itself, and typically moves a centre by 0.1 eV, or by 0.3 for an early metal's d and 0.7 for a metal's p."}, "notes": ["Our DFT code projects the states on free atoms' orbitals, made orthogonal by Löwdin's method, and our own script averages over energy, so counts and shares are approximate.", "A shell's centre is the mean energy of the middle 80% of its filled states, over all its element's atoms, and its marks are the means around their 10% and 90% points. Its count includes its share of the bonds, so a formally empty shell has one too.", "What a shell has below the lowest energy that is counted, as in the 2s bands of N, O and F, is left out, so its count can be short.", "Energies are from the valence-band top, and states are counted down to −12 eV, or −17 for Ga 4s. A shell may have gaps between its marks, so its centre is a mean and needn't be a level. Weight in a distant band can pull a mark far out, and the centre too.", "The shares of the highest filled and the lowest empty state are means over any states that are degenerate with them. Those within 0.3 eV can differ, since a flatter band nearby can outweigh that state.", "The remaining notes are on the crystal's structure and ground state.", "A real form can lie above another if it is made at high pressure or temperature. DFT can also misrank two forms, as r²SCAN puts rutile above anatase, and hcp Co above bcc.", "The gap in r²SCAN is typically 20 to 30% too narrow, by our tests."], "caution": "Some of these results are doubtful; see the notes after them.", "structure": {"cell": {"a": 5.292, "b": 10.571, "c": 14.807}, "sites": [["Na", "8c", 0.185, 0.2266, 0.1898], ["Na", "8c", 0.2217, 0.0151, 0.0628], ["Ga", "8c", 0.1929, 0.2224, 0.4379], ["Ga", "8c", 0.197, 0.5246, 0.8128], ["O", "8c", 0.1357, 0.5205, 0.2087], ["O", "8c", 0.1532, 0.7291, 0.044], ["O", "8c", 0.2088, 0.5559, 0.4179], ["O", "8c", 0.2258, 0.6964, 0.8317]], "relaxed_in": "r²SCAN", "starting_structure": "a measured one from the Crystallography Open Database"}, "values": {"filled_shells": {"Ga 4s": {"electrons_per_atom": 0.5, "centre_eV": -4.84, "lower_mark_eV": -6.1, "upper_mark_eV": -3.1}, "Ga 4p": {"electrons_per_atom": 0.8, "centre_eV": -2.69, "lower_mark_eV": -6.6, "upper_mark_eV": -1.2}, "O 2p": {"electrons_per_atom": 5.1, "centre_eV": -1.45, "lower_mark_eV": -4.1, "upper_mark_eV": -0.3}}, "shares_within_0.3_eV_of_the_valence_band_top_percent": {"O 2p": 97, "the rest": 3}, "shares_within_0.3_eV_of_the_conduction_band_bottom_percent": {"Ga 4s": 16, "O 2p": 8, "Ga 4p": 1, "the rest": 75}, "shares_of_the_highest_filled_state_percent": {"O 2p": 96, "the rest": 4}, "shares_of_the_lowest_empty_state_percent": {"Ga 4s": 16, "O 2p": 5, "the rest": 79}}, "ground_state": {"method": "r²SCAN", "program": "our DFT code", "energy_above_hull_meV_per_atom": 8, "magnetic_order": "none"}, "notes_on_the_results": {"notes": ["The rest of the states lies in shells that aren't named, such as most elements' outer s, or in no orbital, as between the atoms. At the conduction-band bottom it is so large that the named shells are a poor description. Most metals' empty p shells aren't projected on, so their neighbours' counts and shares take in part of that weight.", "The remaining notes are on the crystal's structure and ground state.", "The crystal lies 8 meV per atom above another structure of this formula, a measured one (COD 1535667) in space group Pna2_1."]}, "run_times": {"this_property": ["Our DFT code, r²SCAN single point with density of states (64 atoms, 45 k-points, 264-point k-mesh for the density of states): 4.5 min on 16 vCPUs (Intel Xeon)."]}}